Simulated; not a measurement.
{"material": "amorphous SiO₂/largely crystalline HfO₂ with an oxide layer of 50% Sr and 50% Y", "family": "dipole layers between amorphous silica and largely crystalline hafnia", "design": {"dopant": "Sr", "codopant": "Y", "share": 50}, "added_cations_1e14_per_cm2": {"Sr": 3.63, "Y": 3.63}, "method": "Learned potentials made this structure. NEP89 quenched the two films, and PET-MAD relaxed them, and then, with every mass set to 25 u, melted the middle of the stack at 5000 K, held it at 3200 K for 4.5 ps, cooled it to 1400 K in 9 ps and then to 100 K, and relaxed it. r²SCAN at 500 eV (PAW, Γ point, dipole correction) then relaxed it for up to 12 steps, towards 0.12 eV/Å. Atoms tagged 0 stayed where the potentials put them, and those tagged 2 moved as one body. The undoped stacks' and crystalline oxides' values were calculated beforehand in the DFT code, with the same PAW files. A threshold shift is the vacuum step of a blank, which is the same stack with a layer of HfO₂, less this stack's.", "check_against_measurements": "This method missed its check: for six elements, differences between mean shifts were 0.32 V off, where 0.25 was allowed and predicting no change gives 0.44. That supports a large change's direction, and not its size. The other quantities are unchecked. Measured with Sr alone, in other stacks: the most negative of five caps of unknown dose (Kirsch et al., Applied Physics Letters, 2008), whose shifts were 0.25 to 0.6 V in size (Sivasubramani et al., VLSI Symposium 2007). Measured with Y alone, in other stacks: −0.14 V for 0.1 nm of its oxide, and −0.22 V for 0.7 nm (Zheng et al., IEEE Transactions on Electron Devices, 2022).", "limits": "There is no silicon channel, gate metal or fixed charge, and the layer was put at the interface by hand. The potentials have no explicit long-range electrostatics. PET-MAD's energies favour large dipoles more than r²SCAN's do, so it probably exaggerates differences between layers. The slab's free faces can set its gap. The melt's height is fixed by an assumed volume for each oxide, which the added thickness mostly repeats.", "note": "This is one small glass. Its step scatters from glass to glass by 0.6 to 1.2 V, depending on the layer, so only the mean of many is a prediction. A state's shares are as the DFT code divides it among the atoms, and another division would give other shares.", "zero_of_the_shifts": "The blank only adds HfO₂ to HfO₂, which should shift nothing, yet its vacuum step lies 0.26 ± 0.05 V from that of the stack with no layer, for an unknown cause. So the zero of these shifts is unsure by about that much, and those from the blank were mostly more negative than the measured ones.", "threshold_shift_of_all_cells_V": {"mean": -0.611, "standard_error": 0.078, "cells": 128, "mean_from_the_stack_with_no_layer": -0.346}, "r2SCAN": {"vacuum_step_hafnia_less_silica_eV": -2.06, "slab_gap_eV": 3.327, "highest_filled_state_shares": {"Si": 0.03, "O": 0.94, "Hf": 0.0, "Y": 0.0, "Sr": 0.02}, "lowest_empty_state_shares": {"Si": 0.0, "O": 0.4, "Hf": 0.6, "Y": 0.0, "Sr": 0.0}, "threshold_shift_V": 0.532, "largest_force_left_eV_per_angstrom": 0.832, "dopants": {"Sr": {"effective_coordination_number": 4.47, "oxygen_bond_angstrom": 2.49, "share_of_its_oxygens_on_Si": 0.63, "share_of_its_oxygens_on_Hf": 0.37}, "Y": {"effective_coordination_number": 5.24, "oxygen_bond_angstrom": 2.268, "share_of_its_oxygens_on_Si": 0.5, "share_of_its_oxygens_on_Hf": 0.5}}, "Si_O_Si_bridges": 42, "oxygens_on_one_Si": 12, "O_O_bonds": 0}, "structure_from_the_learned_potentials": {"cell_angstrom": [10.5, 10.5, 29.0], "elements": "Si O O O O O O O O O Si O Si O O Si Si Si O O O O Si O O O O O Si O O Si O O O Si Si O O O O O O O O Si O Si O O Si Si Si O Si Si Si Si O O Si O O Si O O O Si O O Si O O O Hf Hf Hf O O Hf Hf O O O O Hf O O O Hf O O Hf O O O Hf O O Hf Hf Hf O Hf O O O O Hf O Hf O O O Hf Hf O O O O Hf O Hf O Hf O O O O Hf O O O O O O O Hf O O O O Hf Hf Y Sr O Sr O O Y O O Sr O O O Sr O Y Y O", "tags": "101111111000101100001001001001001111110001001000101111111000110011000111211211111111222211121212121221211221222221112122212122121222112111211222111111111111111111", "positions_angstrom": [[6.587, 3.764, 11.258], [1.604, 3.578, 8.521], [8.919, 1.816, 9.314], [1.535, 0.987, 9.447], [8.678, 6.069, 12.248], [7.52, 9.931, 9.937], [8.842, 0.888, 11.801], [6.111, 4.661, 9.986], [6.528, 10.178, 12.363], [5.848, 6.997, 8.884], [1.526, 3.075, 6.988], [8.261, 9.441, 5.257], [9.014, 1.354, 16.363], [1.726, 1.472, 6.922], [0.039, 7.315, 10.954], [1.167, 8.284, 11.646], [8.939, 3.014, 5.903], [4.393, 4.19, 6.93], [9.164, 0.213, 7.38], [5.529, 4.785, 5.871], [4.109, 0.444, 11.709], [5.599, 0.946, 6.085], [9.341, 0.075, 5.762], [0.695, 9.076, 12.932], [7.541, 5.536, 7.441], [2.897, 3.779, 6.324], [5.583, 2.505, 11.243], [0.413, 10.182, 5.5], [8.28, 0.438, 8.7], [2.246, 7.153, 12.144], [4.138, 5.215, 8.163], [7.196, 8.347, 5.889], [0.253, 2.775, 10.887], [8.459, 8.589, 11.962], [9.903, 9.906, 9.568], [9.215, 2.186, 10.829], [0.962, 9.954, 9.247], [6.476, 4.646, 12.639], [1.435, 9.415, 7.74], [3.192, 10.084, 5.852], [8.231, 4.339, 5.2], [10.442, 2.166, 16.269], [5.116, 2.912, 7.626], [6.744, 0.899, 8.415], [8.258, 6.887, 9.744], [7.1, 5.345, 5.881], [7.702, 2.66, 6.926], [7.386, 6.855, 8.385], [4.598, 8.384, 12.46], [7.171, 6.848, 5.201], [1.559, 2.528, 9.858], [5.001, 5.71, 9.461], [4.068, 2.129, 11.744], [8.147, 3.353, 11.216], [4.943, 10.001, 12.761], [8.971, 7.24, 11.158], [7.941, 10.062, 11.484], [1.708, 10.411, 6.484], [7.702, 8.119, 7.418], [9.097, 1.572, 5.111], [7.783, 5.346, 13.389], [4.077, 5.99, 13.564], [4.488, 10.1, 8.081], [6.295, 1.896, 7.224], [1.836, 9.087, 10.374], [3.907, 2.676, 13.222], [5.653, 8.899, 5.907], [4.717, 10.113, 6.472], [10.487, 3.394, 6.414], [2.932, 2.737, 10.738], [3.802, 6.88, 12.264], [4.257, 6.345, 10.764], [4.737, 6.019, 23.889], [3.697, 5.778, 19.576], [5.295, 6.14, 18.381], [6.176, 9.522, 22.362], [10.405, 2.621, 18.59], [6.422, 2.489, 20.196], [9.866, 5.814, 16.32], [7.837, 0.757, 19.775], [2.603, 7.734, 19.698], [8.601, 4.213, 14.206], [8.974, 2.486, 20.011], [6.437, 5.966, 20.223], [2.295, 6.021, 23.838], [0.925, 2.521, 22.357], [9.988, 9.521, 23.888], [5.061, 0.772, 22.071], [6.572, 7.701, 18.301], [5.277, 2.404, 18.326], [9.256, 7.913, 18.068], [10.31, 7.771, 22.074], [5.224, 9.455, 18.449], [5.062, 7.77, 22.075], [0.693, 9.833, 16.426], [10.311, 4.272, 22.073], [0.077, 9.453, 18.314], [2.295, 2.522, 23.83], [5.681, 9.437, 16.53], [8.841, 4.27, 23.466], [6.178, 2.521, 22.367], [7.754, 4.273, 19.798], [9.988, 6.02, 23.888], [7.95, 7.841, 19.748], [3.738, 9.517, 19.986], [5.061, 4.27, 22.074], [2.337, 0.769, 21.875], [1.212, 6.047, 20.239], [0.926, 6.022, 22.362], [2.295, 9.525, 23.835], [3.589, 4.269, 23.463], [7.546, 2.524, 23.844], [7.589, 4.266, 21.882], [6.48, 0.783, 18.216], [2.358, 4.314, 19.828], [10.335, 6.09, 18.241], [7.589, 0.776, 21.882], [1.17, 2.564, 20.263], [7.588, 7.771, 21.881], [4.736, 9.52, 23.886], [3.589, 0.769, 23.46], [3.86, 0.643, 18.003], [6.175, 6.02, 22.364], [2.41, 3.131, 15.598], [3.59, 7.769, 23.464], [7.546, 9.524, 23.835], [6.354, 4.229, 18.277], [2.339, 4.272, 21.876], [1.253, 9.529, 20.079], [8.84, 7.77, 23.465], [9.989, 2.52, 23.886], [10.31, 0.77, 22.07], [1.247, 7.672, 18.226], [1.115, 4.293, 18.238], [4.736, 2.518, 23.889], [3.651, 2.717, 19.492], [1.262, 0.999, 18.328], [2.658, 0.738, 19.76], [7.546, 6.022, 23.837], [6.49, 9.539, 20.179], [8.958, 6.039, 19.805], [2.338, 7.77, 21.88], [0.926, 9.521, 22.361], [8.841, 0.77, 23.465], [2.112, 1.081, 16.303], [5.285, 7.598, 15.09], [9.038, 9.625, 19.882], [9.817, 8.675, 14.735], [5.095, 2.502, 16.318], [5.217, 5.574, 16.442], [6.267, 0.724, 15.631], [9.038, 4.175, 18.14], [4.02, 7.79, 18.154], [5.034, 9.197, 9.885], [9.176, 0.846, 17.971], [8.505, 0.147, 15.428], [7.298, 6.356, 14.56], [0.434, 4.183, 14.844], [4.718, 10.348, 14.28], [4.203, 3.998, 14.884], [7.813, 4.704, 16.26], [7.81, 2.436, 16.259]]}, "structure_after_r2SCAN": {"cell_angstrom": [10.5, 10.5, 29.0], "elements": "Si O O O O O O O O O Si O Si O O Si Si Si O O O O Si O O O O O Si O O Si O O O Si Si O O O O O O O O Si O Si O O Si Si Si O Si Si Si Si O O Si O O Si O O O Si O O Si O O O Hf Hf Hf O O Hf Hf O O O O Hf O O O Hf O O Hf O O O Hf O O Hf Hf Hf O Hf O O O O Hf O Hf O O O Hf Hf O O O O Hf O Hf O Hf O O O O Hf O O O O O O O Hf O O O O Hf Hf Y Sr O Sr O O Y O O Sr O O O Sr O Y Y O", "tags": "101111111000101100001001001001001111110001001000101111111000110011000111211211111111222211121212121221211221222221112122212122121222112111211222111111111111111111", "positions_angstrom": [[6.591, 3.696, 11.253], [1.604, 3.578, 8.521], [9.024, 1.756, 9.309], [1.391, 0.937, 9.453], [8.29, 6.133, 12.022], [7.475, 10.063, 10.045], [8.872, 1.001, 11.848], [5.999, 4.733, 10.159], [6.649, 10.322, 12.616], [5.848, 6.997, 8.884], [1.526, 3.075, 6.988], [8.261, 9.441, 5.257], [9.969, 1.164, 15.909], [1.726, 1.472, 6.922], [0.049, 7.207, 11.171], [1.202, 8.295, 11.65], [8.939, 3.014, 5.903], [4.393, 4.19, 6.93], [9.164, 0.213, 7.38], [5.529, 4.785, 5.871], [4.169, 0.43, 11.739], [5.599, 0.946, 6.085], [9.341, 0.075, 5.762], [0.741, 9.247, 12.801], [7.541, 5.536, 7.441], [2.897, 3.779, 6.324], [5.603, 2.43, 11.222], [0.413, 10.182, 5.5], [8.28, 0.438, 8.7], [2.327, 7.258, 12.292], [4.138, 5.215, 8.163], [7.196, 8.347, 5.889], [0.303, 2.819, 10.883], [8.478, 8.659, 11.952], [9.84, 9.757, 9.546], [9.262, 2.238, 10.802], [0.901, 9.882, 9.231], [6.633, 4.246, 12.823], [1.435, 9.415, 7.74], [3.192, 10.084, 5.852], [8.231, 4.339, 5.2], [11.346, 2.026, 15.727], [5.116, 2.912, 7.626], [6.744, 0.899, 8.415], [8.347, 6.999, 9.655], [7.1, 5.345, 5.881], [7.702, 2.66, 6.926], [7.386, 6.855, 8.385], [4.737, 8.446, 12.494], [7.171, 6.848, 5.201], [1.542, 2.484, 9.799], [4.953, 5.757, 9.47], [4.048, 2.113, 11.645], [8.155, 3.411, 10.996], [5.0, 10.056, 12.844], [8.952, 7.314, 11.124], [7.995, 10.148, 11.554], [1.708, 10.411, 6.484], [7.702, 8.119, 7.418], [9.097, 1.572, 5.111], [8.03, 5.124, 13.255], [4.324, 5.981, 13.441], [4.488, 10.1, 8.081], [6.295, 1.896, 7.224], [1.812, 8.978, 10.289], [3.651, 2.808, 13.018], [5.653, 8.899, 5.907], [4.717, 10.113, 6.472], [10.487, 3.394, 6.414], [2.993, 2.624, 10.523], [3.89, 6.961, 12.268], [4.176, 6.52, 10.691], [5.827, 5.956, 23.383], [4.768, 5.839, 19.344], [6.246, 6.032, 18.025], [7.266, 9.46, 21.856], [11.515, 2.529, 18.073], [7.512, 2.456, 19.649], [10.914, 5.687, 15.792], [8.895, 0.682, 19.266], [3.65, 7.709, 19.227], [9.326, 4.202, 13.655], [10.084, 2.381, 19.51], [7.529, 5.875, 19.748], [3.386, 5.958, 23.332], [2.016, 2.459, 21.851], [11.078, 9.458, 23.382], [6.151, 0.709, 21.565], [7.553, 7.585, 17.778], [6.34, 2.348, 17.742], [10.273, 7.853, 17.513], [11.4, 7.709, 21.568], [6.273, 9.412, 17.934], [6.152, 7.707, 21.569], [1.631, 9.7, 16.002], [11.402, 4.209, 21.567], [1.126, 9.386, 17.891], [3.386, 2.459, 23.324], [6.648, 9.362, 15.948], [9.932, 4.207, 22.96], [7.269, 2.458, 21.861], [8.831, 4.183, 19.292], [11.078, 5.958, 23.382], [8.971, 7.752, 19.205], [4.812, 9.488, 19.472], [6.151, 4.207, 21.568], [3.427, 0.706, 21.369], [2.257, 5.988, 19.747], [2.017, 5.959, 21.856], [3.386, 9.462, 23.329], [4.679, 4.206, 22.957], [8.636, 2.461, 23.338], [8.679, 4.204, 21.376], [7.512, 0.703, 17.72], [3.454, 4.284, 19.325], [11.408, 6.003, 17.73], [8.679, 0.714, 21.376], [2.292, 2.506, 19.748], [8.678, 7.708, 21.375], [5.826, 9.457, 23.38], [4.68, 0.706, 22.954], [4.941, 0.618, 17.52], [7.266, 5.957, 21.858], [3.267, 3.035, 15.61], [4.68, 7.707, 22.958], [8.636, 9.462, 23.329], [7.452, 4.235, 17.695], [3.429, 4.21, 21.37], [2.33, 9.463, 19.633], [9.931, 7.708, 22.959], [11.08, 2.457, 23.38], [11.4, 0.708, 21.564], [2.279, 7.602, 17.761], [2.152, 4.258, 17.803], [5.827, 2.456, 23.383], [4.76, 2.72, 18.957], [2.292, 0.856, 17.863], [3.735, 0.72, 19.247], [8.636, 5.959, 23.331], [7.544, 9.454, 19.662], [10.014, 5.973, 19.259], [3.429, 7.708, 21.374], [2.016, 9.458, 21.855], [9.932, 0.708, 22.959], [3.132, 0.905, 15.748], [5.604, 7.406, 15.082], [10.077, 9.522, 19.406], [10.538, 8.275, 14.846], [6.121, 2.432, 15.739], [5.342, 5.326, 16.377], [7.213, 0.628, 15.016], [10.137, 4.054, 17.685], [5.035, 7.756, 17.651], [5.02, 9.197, 9.888], [10.202, 0.737, 17.516], [9.384, -0.062, 15.057], [7.603, 5.869, 14.642], [1.453, 3.855, 14.116], [4.704, 10.456, 14.335], [4.904, 3.966, 14.689], [8.979, 4.448, 15.852], [8.761, 2.244, 15.81]]}, "run_times": ["melt and quench of 2 cells with the learned potential PET-MAD, 64 runs (162 atoms): 1,998 to 7,492 s each on 4 vCPUs (AMD EPYC, Intel Xeon).", "r²SCAN relaxation, 128 runs (162 atoms): 122 to 1,138 s each on 16 vCPUs (AMD EPYC, Intel Xeon).", "HSE06 single point, 4 runs (162 atoms): 464 to 1,174 s each on 16 vCPUs (AMD EPYC, Intel Xeon)."]}